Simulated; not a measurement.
{"material": "amorphous SiO₂/largely crystalline HfO₂ with an oxide layer of Y", "family": "dipole layers between amorphous silica and largely crystalline hafnia", "design": {"dopant": "Y", "codopant": null, "share": 50}, "added_cations_1e14_per_cm2": {"Y": 7.26}, "method": "Learned potentials made this structure. NEP89 quenched the two films, and PET-MAD relaxed them, and then, with every mass set to 25 u, melted the middle of the stack at 5000 K, held it at 3200 K for 4.5 ps, cooled it to 1400 K in 9 ps and then to 100 K, and relaxed it. r²SCAN at 500 eV (PAW, Γ point, dipole correction) then relaxed it for up to 12 steps, towards 0.12 eV/Å. Atoms tagged 0 stayed where the potentials put them, and those tagged 2 moved as one body. The undoped stacks' and crystalline oxides' values were calculated beforehand in the DFT code, with the same PAW files. A threshold shift is the vacuum step of a blank, which is the same stack with a layer of HfO₂, less this stack's.", "check_against_measurements": "This method missed its check: for six elements, differences between mean shifts were 0.32 V off, where 0.25 was allowed and predicting no change gives 0.44. That supports a large change's direction, and not its size. The other quantities are unchecked. Measured with Y alone, in other stacks: −0.14 V for 0.1 nm of its oxide, and −0.22 V for 0.7 nm (Zheng et al., IEEE Transactions on Electron Devices, 2022).", "limits": "There is no silicon channel, gate metal or fixed charge, and the layer was put at the interface by hand. The potentials have no explicit long-range electrostatics. PET-MAD's energies favour large dipoles more than r²SCAN's do, so it probably exaggerates differences between layers. The slab's free faces can set its gap. The melt's height is fixed by an assumed volume for each oxide, which the added thickness mostly repeats.", "note": "This is one small glass. Its step scatters from glass to glass by 0.6 to 1.2 V, depending on the layer, so only the mean of many is a prediction. A state's shares are as the DFT code divides it among the atoms, and another division would give other shares.", "zero_of_the_shifts": "The blank only adds HfO₂ to HfO₂, which should shift nothing, yet its vacuum step lies 0.26 ± 0.05 V from that of the stack with no layer, for an unknown cause. So the zero of these shifts is unsure by about that much, and those from the blank were mostly more negative than the measured ones.", "threshold_shift_of_all_cells_V": {"mean": -0.468, "standard_error": 0.07, "cells": 128, "mean_from_the_stack_with_no_layer": -0.203}, "r2SCAN": {"vacuum_step_hafnia_less_silica_eV": -1.108, "slab_gap_eV": 4.528, "highest_filled_state_shares": {"O": 0.95, "Si": 0.02, "Hf": 0.02, "Y": 0.01}, "lowest_empty_state_shares": {"O": 0.4, "Si": 0.0, "Hf": 0.6, "Y": 0.0}, "threshold_shift_V": -0.32, "largest_force_left_eV_per_angstrom": 0.084, "dopants": {"Y": {"effective_coordination_number": 5.06, "oxygen_bond_angstrom": 2.264, "share_of_its_oxygens_on_Si": 0.47, "share_of_its_oxygens_on_Hf": 0.56}}, "Si_O_Si_bridges": 41, "oxygens_on_one_Si": 14, "O_O_bonds": 0}, "structure_from_the_learned_potentials": {"cell_angstrom": [10.5, 10.5, 29.0], "elements": "O Si Si Si O O O Si O O O Si Si O Si O Si Si Si O Si O O Si O O O Si Si O O O O O Si O O Si O O Si O O O O Si O O Si O O O O Si O Si O O O Si Si O O Si O O O O O O O O O O O O O O O Hf O O O Hf O O O Hf O O Hf O Hf O O O O Hf O O O Hf O O Hf O O Hf Hf Hf O O O Hf O Hf O O O O O Hf Hf Hf Hf O O O Hf Hf O O Hf O O O Hf Hf Hf O Hf O O O O Y Y O Y Y O O O Y Y Y O O O O O O Y O", "tags": "00111100000110111001000110100110001110100111110011010100111110001101111012212111111212121221211121122221122121122121221212122111122212221121222111111111111111111111", "positions_angstrom": [[3.377, 3.662, 5.835], [4.443, 4.417, 6.819], [7.216, 6.643, 8.969], [1.869, 9.4, 13.827], [8.74, 4.989, 11.896], [1.454, 6.152, 11.571], [4.053, 10.207, 8.284], [3.452, 9.07, 7.281], [10.32, 10.194, 5.649], [0.429, 7.787, 6.932], [9.6, 4.135, 7.147], [10.008, 4.939, 15.361], [4.313, 0.368, 9.77], [0.727, 4.237, 5.192], [2.762, 2.658, 13.212], [2.868, 0.246, 10.518], [0.848, 7.718, 11.333], [1.226, 7.245, 8.28], [0.24, 4.218, 8.265], [2.193, 4.114, 12.68], [5.361, 7.169, 6.764], [0.87, 9.965, 8.104], [9.397, 2.346, 5.158], [8.782, 8.895, 10.44], [0.456, 1.248, 10.127], [4.699, 8.564, 6.377], [6.581, 1.224, 12.348], [9.644, 3.925, 5.56], [10.428, 0.563, 8.779], [1.65, 8.664, 12.347], [9.237, 10.147, 9.5], [4.219, 6.012, 6.696], [7.773, 5.666, 7.791], [6.551, 6.678, 5.772], [1.879, 1.453, 10.802], [4.712, 1.978, 9.794], [10.265, 3.843, 9.732], [0.819, 9.331, 6.604], [6.013, 9.4, 13.447], [2.749, 7.837, 8.119], [1.814, 3.294, 6.038], [8.286, 7.778, 9.384], [1.634, 1.742, 12.4], [0.465, 10.027, 14.408], [6.747, 6.093, 13.033], [2.935, 5.402, 11.97], [6.019, 4.172, 6.426], [0.948, 5.666, 8.377], [6.322, 10.149, 12.039], [5.345, 10.066, 10.72], [9.992, 1.498, 7.526], [9.769, 8.109, 11.536], [1.41, 1.772, 5.628], [3.859, 3.413, 9.799], [2.364, 9.515, 6.153], [7.235, 5.285, 6.282], [8.627, 4.657, 16.279], [2.386, 2.855, 10.194], [0.9, 7.886, 9.735], [5.953, 2.64, 12.779], [7.178, 5.199, 11.735], [4.112, 3.984, 8.344], [5.928, 7.349, 8.291], [10.37, 1.303, 5.944], [6.786, 5.875, 10.311], [6.395, 3.198, 14.214], [1.483, 3.366, 7.636], [7.683, 9.401, 11.528], [2.267, 8.283, 14.994], [6.34, 3.788, 11.704], [3.833, 4.775, 10.747], [8.346, 4.826, 5.165], [6.551, 9.266, 17.805], [3.346, 5.302, 22.024], [10.345, 0.051, 22.021], [8.63, 1.797, 20.17], [6.845, 7.829, 21.834], [5.171, 1.306, 20.19], [3.126, 6.551, 18.15], [3.318, 7.971, 19.615], [3.433, 9.371, 17.944], [2.09, 0.838, 16.412], [0.771, 5.105, 16.411], [10.346, 3.828, 23.41], [4.952, 0.844, 16.269], [8.594, 2.534, 23.782], [9.997, 4.384, 18.898], [1.595, 1.165, 22.304], [2.548, 2.703, 14.779], [5.095, 7.787, 23.79], [3.346, 3.827, 23.407], [8.561, 9.168, 19.409], [5.097, 1.164, 22.304], [1.473, 6.649, 20.116], [1.612, 1.35, 20.147], [5.041, 3.831, 19.799], [3.344, 2.576, 21.821], [5.113, 0.068, 18.448], [3.481, 1.438, 18.367], [1.599, 4.974, 23.841], [3.345, 0.049, 22.018], [8.596, 6.42, 22.321], [1.595, 2.534, 23.775], [6.836, 6.64, 18.104], [1.457, 5.303, 18.407], [8.596, 10.231, 23.838], [10.346, 5.304, 22.029], [6.777, 7.994, 19.611], [10.345, 9.084, 23.417], [8.404, 10.083, 17.428], [5.059, 6.669, 20.127], [5.096, 2.533, 23.776], [10.338, 2.579, 21.823], [8.548, 5.57, 18.211], [5.096, 4.973, 23.84], [10.321, 8.105, 19.657], [10.337, 7.831, 21.835], [8.593, 7.788, 23.796], [7.239, 3.992, 18.377], [6.844, 2.577, 21.822], [8.589, 8.772, 15.937], [8.595, 1.167, 22.307], [6.765, 2.576, 19.736], [5.098, 6.416, 22.318], [6.847, 3.826, 23.409], [5.076, 9.149, 19.909], [1.575, 9.16, 19.761], [0.234, 1.71, 17.961], [1.667, 0.192, 18.316], [3.346, 9.082, 23.413], [6.848, 5.302, 22.026], [1.597, 10.229, 23.835], [10.456, 2.63, 19.703], [5.094, 10.229, 23.836], [1.593, 7.788, 23.788], [8.597, 4.975, 23.842], [3.593, 2.33, 16.486], [3.299, 2.853, 19.783], [6.846, 9.082, 23.416], [1.638, 3.946, 19.989], [1.596, 6.417, 22.318], [6.846, 0.049, 22.021], [3.343, 7.827, 21.833], [8.583, 6.643, 20.11], [10.284, 6.882, 18.008], [7.151, 2.782, 16.31], [5.015, 5.309, 18.232], [5.702, 7.336, 15.281], [5.23, 5.42, 14.48], [0.264, 1.538, 15.499], [3.181, 10.323, 13.774], [5.083, 3.938, 16.337], [10.228, 3.641, 14.374], [0.023, 4.076, 11.822], [4.384, 9.301, 15.25], [7.525, 7.848, 14.216], [4.29, 2.514, 12.729], [9.728, 6.433, 14.705], [6.824, 1.333, 18.134], [2.976, 3.869, 17.885], [3.799, 6.126, 13.057], [8.667, 1.156, 16.14], [0.239, 8.009, 15.966], [0.01, 9.531, 17.696]]}, "structure_after_r2SCAN": {"cell_angstrom": [10.5, 10.5, 29.0], "elements": "O Si Si Si O O O Si O O O Si Si O Si O Si Si Si O Si O O Si O O O Si Si O O O O O Si O O Si O O Si O O O O Si O O Si O O O O Si O Si O O O Si Si O O Si O O O O O O O O O O O O O O O Hf O O O Hf O O O Hf O O Hf O Hf O O O O Hf O O O Hf O O Hf O O Hf Hf Hf O O O Hf O Hf O O O O O Hf Hf Hf Hf O O O Hf Hf O O Hf O O O Hf Hf Hf O Hf O O O O Y Y O Y Y O O O Y Y Y O O O O O O Y O", "tags": "00111100000110111001000110100110001110100111110011010100111110001101111012212111111212121221211121122221122121122121221212122111122212221121222111111111111111111111", "positions_angstrom": [[3.377, 3.662, 5.835], [4.443, 4.417, 6.819], [7.211, 6.642, 8.954], [1.89, 9.388, 13.691], [8.71, 4.999, 11.757], [1.419, 6.155, 11.493], [4.053, 10.207, 8.284], [3.452, 9.07, 7.281], [10.32, 10.194, 5.649], [0.429, 7.787, 6.932], [9.6, 4.135, 7.147], [9.997, 4.896, 15.123], [4.287, 0.354, 9.765], [0.727, 4.237, 5.192], [2.743, 2.694, 13.125], [2.834, 0.238, 10.487], [0.821, 7.713, 11.281], [1.226, 7.245, 8.28], [0.24, 4.218, 8.265], [2.184, 4.141, 12.604], [5.361, 7.169, 6.764], [0.87, 9.965, 8.104], [9.397, 2.346, 5.158], [8.78, 8.881, 10.413], [0.431, 1.252, 10.126], [4.699, 8.564, 6.377], [6.541, 1.156, 12.283], [9.644, 3.925, 5.56], [10.428, 0.563, 8.779], [1.689, 8.662, 12.217], [9.23, 10.141, 9.488], [4.219, 6.012, 6.696], [7.773, 5.666, 7.791], [6.551, 6.678, 5.772], [1.861, 1.452, 10.772], [4.704, 1.957, 9.796], [10.258, 3.804, 9.706], [0.819, 9.331, 6.604], [5.976, 9.31, 13.373], [2.749, 7.837, 8.119], [1.814, 3.294, 6.038], [8.305, 7.748, 9.369], [1.621, 1.748, 12.364], [0.464, 9.993, 14.22], [6.684, 5.984, 12.938], [2.903, 5.437, 11.895], [6.019, 4.172, 6.426], [0.948, 5.666, 8.377], [6.282, 10.08, 11.987], [5.293, 10.003, 10.691], [9.992, 1.498, 7.526], [9.757, 8.118, 11.528], [1.41, 1.772, 5.628], [3.86, 3.402, 9.788], [2.364, 9.515, 6.153], [7.235, 5.285, 6.282], [8.63, 4.613, 16.041], [2.384, 2.841, 10.161], [0.841, 7.909, 9.694], [5.95, 2.6, 12.65], [7.143, 5.138, 11.628], [4.112, 3.984, 8.344], [5.928, 7.349, 8.291], [10.37, 1.303, 5.944], [6.708, 5.873, 10.26], [6.456, 3.183, 14.044], [1.483, 3.366, 7.636], [7.649, 9.354, 11.478], [2.247, 8.251, 14.845], [6.348, 3.7, 11.531], [3.822, 4.777, 10.71], [8.346, 4.826, 5.165], [6.571, 9.194, 17.572], [3.347, 5.218, 21.746], [10.346, -0.033, 21.743], [8.637, 1.71, 19.89], [6.846, 7.745, 21.556], [5.192, 1.22, 19.925], [3.139, 6.463, 17.886], [3.329, 7.883, 19.344], [3.458, 9.281, 17.675], [2.114, 0.738, 16.168], [0.776, 5.059, 16.14], [10.347, 3.744, 23.132], [4.972, 0.747, 16.067], [8.595, 2.45, 23.503], [10.011, 4.294, 18.601], [1.596, 1.081, 22.026], [2.503, 2.735, 14.681], [5.096, 7.703, 23.511], [3.347, 3.743, 23.129], [8.568, 9.089, 19.176], [5.098, 1.08, 22.026], [1.474, 6.57, 19.84], [1.608, 1.275, 19.878], [5.035, 3.736, 19.522], [3.345, 2.492, 21.542], [5.133, -0.008, 18.209], [3.49, 1.343, 18.138], [1.6, 4.89, 23.563], [3.346, -0.035, 21.74], [8.597, 6.336, 22.043], [1.596, 2.45, 23.496], [6.846, 6.57, 17.847], [1.46, 5.22, 18.139], [8.597, 10.147, 23.56], [10.347, 5.22, 21.75], [6.786, 7.921, 19.348], [10.346, 9.0, 23.138], [8.414, 10.036, 17.201], [5.062, 6.583, 19.855], [5.097, 2.449, 23.498], [10.339, 2.495, 21.545], [8.56, 5.51, 17.974], [5.097, 4.889, 23.561], [10.336, 8.032, 19.399], [10.338, 7.747, 21.557], [8.594, 7.704, 23.518], [7.259, 3.934, 18.149], [6.845, 2.493, 21.543], [8.586, 8.708, 15.729], [8.596, 1.083, 22.028], [6.77, 2.496, 19.472], [5.099, 6.332, 22.039], [6.848, 3.742, 23.131], [5.078, 9.063, 19.656], [1.597, 9.078, 19.497], [0.25, 1.632, 17.694], [1.675, 0.109, 18.063], [3.347, 8.998, 23.135], [6.849, 5.218, 21.748], [1.598, 10.145, 23.557], [10.454, 2.556, 19.432], [5.096, 10.145, 23.558], [1.594, 7.704, 23.51], [8.598, 4.891, 23.564], [3.621, 2.236, 16.281], [3.284, 2.786, 19.524], [6.847, 8.998, 23.137], [1.629, 3.878, 19.738], [1.597, 6.333, 22.04], [6.848, -0.035, 21.743], [3.344, 7.743, 21.554], [8.592, 6.558, 19.846], [10.286, 6.814, 17.747], [7.204, 2.73, 16.093], [5.04, 5.233, 17.985], [5.668, 7.223, 15.166], [5.162, 5.342, 14.353], [0.281, 1.489, 15.276], [3.208, 10.294, 13.646], [5.099, 3.813, 16.145], [10.197, 3.588, 14.144], [-0.012, 4.07, 11.792], [4.362, 9.201, 15.142], [7.481, 7.746, 14.081], [4.281, 2.546, 12.673], [9.71, 6.375, 14.456], [6.846, 1.258, 17.876], [2.957, 3.778, 17.63], [3.756, 6.175, 12.973], [8.693, 1.099, 15.907], [0.21, 7.942, 15.734], [0.006, 9.465, 17.465]]}, "run_times": ["melt and quench of 2 cells with the learned potential PET-MAD, 64 runs (164 atoms): 2,638 to 8,267 s each on 4 vCPUs (AMD EPYC, Intel Xeon).", "r²SCAN relaxation, 128 runs (164 atoms): 107 to 719 s each on 16 vCPUs (AMD EPYC, Intel Xeon).", "HSE06 single point, 4 runs (164 atoms): 399 to 619 s each on 16 vCPUs (AMD EPYC, Intel Xeon)."]}